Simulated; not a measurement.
{"formula": "Mn5Sb(PO4)6", "space_group": "P1", "property": "electric field gradients and quadrupole couplings", "method": {"name": "r²SCAN+U (U = 1.7 eV on Mn)", "program": "dft", "known_error": "In our tests on 74 crystals, none a known magnet or with a U, 83 quadrupole couplings lay typically 10% from the measured ones, but small ones can be far off, and in four salts with nearly degenerate d orbitals Fe's Mössbauer splittings were mostly 1.6 to 3 times too large."}, "notes": ["The gradients are for atoms at rest. Vzz is the tensor's principal value of largest size. A coupling is the size of eQVzz/h, for the isotope's tabulated quadrupole moment Q (Stone, IAEA, INDC(NDS)-0833, 2021). A site's number counts its element's sites in the structure's order.", "Spin–orbit coupling is left out, which can move the gradients at and beside Sb. In our tests it moved some heavy elements' by next to nothing, and Bi's in Bi₂Se₃ by over half.", "The gradients are those of the magnetic state, whose order, uneven filling of the orbitals or slight distortion can give a site a gradient or an asymmetry that the structure's symmetry forbids. Where it makes a site's atoms differ, the largest is given. An NQR line leaves out the hyperfine field of that order, which would split it.", "The remaining notes are on the crystal's structure and ground state.", "In our tests on oxides of divalent Mn or Ni, the gap in r²SCAN with a U was mostly too narrow, by up to 1.8 eV.", "r²SCAN+U can choose the wrong magnetic order, or give one to a crystal that really has none.", "With a U, an order of the d orbitals can distort a crystal far more than it really does."], "caution": "Some of these results are doubtful; see the notes after them.", "values": {"sites": {"Mn1": {"Vzz_1e21_V_per_m2": -7.02, "asymmetry": 0.52, "isotope": "55Mn", "quadrupole_coupling_size_MHz": 56.1, "highest_NQR_line_MHz": 16.0}, "Mn2": {"Vzz_1e21_V_per_m2": 4.87, "asymmetry": 0.85, "isotope": "55Mn", "quadrupole_coupling_size_MHz": 38.8, "highest_NQR_line_MHz": 10.5}, "Mn3": {"Vzz_1e21_V_per_m2": -5.69, "asymmetry": 0.16, "isotope": "55Mn", "quadrupole_coupling_size_MHz": 45.4, "highest_NQR_line_MHz": 13.5}, "Mn4": {"Vzz_1e21_V_per_m2": -5.64, "asymmetry": 0.76, "isotope": "55Mn", "quadrupole_coupling_size_MHz": 45.0, "highest_NQR_line_MHz": 12.4}, "Mn5": {"Vzz_1e21_V_per_m2": -8.18, "asymmetry": 0.15, "isotope": "55Mn", "quadrupole_coupling_size_MHz": 65.3, "highest_NQR_line_MHz": 19.5}, "Sb": {"Vzz_1e21_V_per_m2": 5.04, "asymmetry": 0.08, "Vzz_axis": "towards a neighbouring O", "isotope": "121Sb", "quadrupole_coupling_size_MHz": 66.2, "highest_NQR_line_MHz": 19.8}, "P1": {"Vzz_1e21_V_per_m2": 4.2, "asymmetry": 0.71}, "P2": {"Vzz_1e21_V_per_m2": 3.34, "asymmetry": 0.7}, "P3": {"Vzz_1e21_V_per_m2": 3.89, "asymmetry": 0.59}, "P4": {"Vzz_1e21_V_per_m2": 3.03, "asymmetry": 0.51}, "P5": {"Vzz_1e21_V_per_m2": -3.5, "asymmetry": 0.87}, "P6": {"Vzz_1e21_V_per_m2": 4.3, "asymmetry": 0.3}, "O1": {"Vzz_1e21_V_per_m2": 11.4, "asymmetry": 0.23, "isotope": "17O", "quadrupole_coupling_size_MHz": 7.09, "highest_NQR_line_MHz": 2.1}, "O2": {"Vzz_1e21_V_per_m2": 11.1, "asymmetry": 0.24, "isotope": "17O", "quadrupole_coupling_size_MHz": 6.88, "highest_NQR_line_MHz": 2.04}, "O3": {"Vzz_1e21_V_per_m2": 9.39, "asymmetry": 0.19, "isotope": "17O", "quadrupole_coupling_size_MHz": 5.81, "highest_NQR_line_MHz": 1.73}, "O4": {"Vzz_1e21_V_per_m2": 12.0, "asymmetry": 0.8, "isotope": "17O", "quadrupole_coupling_size_MHz": 7.41, "highest_NQR_line_MHz": 2.02}, "O5": {"Vzz_1e21_V_per_m2": 11.4, "asymmetry": 0.98, "isotope": "17O", "quadrupole_coupling_size_MHz": 7.06, "highest_NQR_line_MHz": 1.87}, "O6": {"Vzz_1e21_V_per_m2": 11.5, "asymmetry": 0.92, "isotope": "17O", "quadrupole_coupling_size_MHz": 7.13, "highest_NQR_line_MHz": 1.91}, "O7": {"Vzz_1e21_V_per_m2": 9.84, "asymmetry": 0.81, "isotope": "17O", "quadrupole_coupling_size_MHz": 6.09, "highest_NQR_line_MHz": 1.66}, "O8": {"Vzz_1e21_V_per_m2": 9.69, "asymmetry": 0.78, "isotope": "17O", "quadrupole_coupling_size_MHz": 6.0, "highest_NQR_line_MHz": 1.65}, "O9": {"Vzz_1e21_V_per_m2": 9.5, "asymmetry": 0.43, "isotope": "17O", "quadrupole_coupling_size_MHz": 5.88, "highest_NQR_line_MHz": 1.71}, "O10": {"Vzz_1e21_V_per_m2": 8.98, "asymmetry": 0.19, "isotope": "17O", "quadrupole_coupling_size_MHz": 5.56, "highest_NQR_line_MHz": 1.66}, "O11": {"Vzz_1e21_V_per_m2": 11.4, "asymmetry": 0.22, "isotope": "17O", "quadrupole_coupling_size_MHz": 7.05, "highest_NQR_line_MHz": 2.09}, "O12": {"Vzz_1e21_V_per_m2": 10.9, "asymmetry": 0.29, "isotope": "17O", "quadrupole_coupling_size_MHz": 6.74, "highest_NQR_line_MHz": 1.99}, "O13": {"Vzz_1e21_V_per_m2": 14.2, "asymmetry": 0.28, "isotope": "17O", "quadrupole_coupling_size_MHz": 8.76, "highest_NQR_line_MHz": 2.59}, "O14": {"Vzz_1e21_V_per_m2": 14.8, "asymmetry": 0.17, "isotope": "17O", "quadrupole_coupling_size_MHz": 9.15, "highest_NQR_line_MHz": 2.73}, "O15": {"Vzz_1e21_V_per_m2": 15.0, "asymmetry": 0.18, "isotope": "17O", "quadrupole_coupling_size_MHz": 9.31, "highest_NQR_line_MHz": 2.78}, "O16": {"Vzz_1e21_V_per_m2": 9.41, "asymmetry": 0.56, "isotope": "17O", "quadrupole_coupling_size_MHz": 5.83, "highest_NQR_line_MHz": 1.66}, "O17": {"Vzz_1e21_V_per_m2": 9.59, "asymmetry": 0.87, "isotope": "17O", "quadrupole_coupling_size_MHz": 5.94, "highest_NQR_line_MHz": 1.6}, "O18": {"Vzz_1e21_V_per_m2": 9.75, "asymmetry": 0.92, "isotope": "17O", "quadrupole_coupling_size_MHz": 6.03, "highest_NQR_line_MHz": 1.62}, "O19": {"Vzz_1e21_V_per_m2": 10.2, "asymmetry": 0.8, "isotope": "17O", "quadrupole_coupling_size_MHz": 6.31, "highest_NQR_line_MHz": 1.73}, "O20": {"Vzz_1e21_V_per_m2": 9.93, "asymmetry": 0.89, "isotope": "17O", "quadrupole_coupling_size_MHz": 6.15, "highest_NQR_line_MHz": 1.66}, "O21": {"Vzz_1e21_V_per_m2": 9.7, "asymmetry": 0.49, "isotope": "17O", "quadrupole_coupling_size_MHz": 6.0, "highest_NQR_line_MHz": 1.73}, "O22": {"Vzz_1e21_V_per_m2": 9.39, "asymmetry": 0.2, "isotope": "17O", "quadrupole_coupling_size_MHz": 5.81, "highest_NQR_line_MHz": 1.73}, "O23": {"Vzz_1e21_V_per_m2": 11.4, "asymmetry": 0.25, "isotope": "17O", "quadrupole_coupling_size_MHz": 7.07, "highest_NQR_line_MHz": 2.1}, "O24": {"Vzz_1e21_V_per_m2": 10.9, "asymmetry": 0.3, "isotope": "17O", "quadrupole_coupling_size_MHz": 6.78, "highest_NQR_line_MHz": 2.0}}}, "structure": {"cell": {"a": 8.451, "b": 8.54, "c": 8.564, "alpha": 60.62, "beta": 88.5, "gamma": 60.38}, "sites": [["Mn", "1a", 0, 0, 0], ["Mn", "1a", 0.0505, 0.3195, 0.3314], ["Mn", "1a", 0.1347, 0.5838, 0.7086], ["Mn", "1a", 0.5657, 0.2953, 0.8498], ["Mn", "1a", 0.6308, 0.5768, 0.2082], ["Sb", "1a", 0.499, 0.003, 0.4962], ["P", "1a", 0.3155, 0.4987, 0.3992], ["P", "1a", 0.3162, 0.788, 0.8123], ["P", "1a", 0.3262, 0.0703, 0.1062], ["P", "1a", 0.8162, 0.7965, 0.8942], ["P", "1a", 0.8228, 0.0884, 0.3041], ["P", "1a", 0.8249, 0.496, 0.6069], ["O", "1a", 0.1341, 0.9192, 0.8461], ["O", "1a", 0.1394, 0.0999, 0.0526], ["O", "1a", 0.1398, 0.695, 0.2453], ["O", "1a", 0.3067, 0.9651, 0.6156], ["O", "1a", 0.3082, 0.1055, 0.2757], ["O", "1a", 0.3085, 0.304, 0.4228], ["O", "1a", 0.3209, 0.6205, 0.7836], ["O", "1a", 0.3247, 0.4662, 0.5932], ["O", "1a", 0.3544, 0.2397, 0.9555], ["O", "1a", 0.4965, 0.669, 0.9569], ["O", "1a", 0.4994, 0.8477, 0.1767], ["O", "1a", 0.5036, 0.4666, 0.3665], ["O", "1a", 0.6286, 0.1188, 0.334], ["O", "1a", 0.6377, 0.9217, 0.7302], ["O", "1a", 0.6406, 0.7243, 0.534], ["O", "1a", 0.7849, 0.3381, 0.757], ["O", "1a", 0.8002, 0.9741, 0.9116], ["O", "1a", 0.8099, 0.1125, 0.1131], ["O", "1a", 0.8157, 0.6267, 0.0797], ["O", "1a", 0.8242, 0.2788, 0.2822], ["O", "1a", 0.8524, 0.4676, 0.4438], ["O", "1a", 0.9894, 0.8831, 0.461], ["O", "1a", 0.9967, 0.4779, 0.6831], ["O", "1a", 0.9986, 0.6741, 0.8584]], "relaxed_in": "r²SCAN+U (U = 1.7 eV on Mn)", "starting_structure": "a calculated one from the Materials Project"}, "ground_state": {"method": "r²SCAN+U", "program": "dft", "energy_above_hull_meV_per_atom": 39, "magnetic_order": "ferrimagnetic"}, "notes_on_the_results": {"notes": ["By Löwdin's projections, Sb's p orbital along the axis of Vzz holds 0.55 electrons, and the two across it 0.56 each on average. These counts move charge from anions to cations, so they compare only between sites with like neighbours, and to about 0.03 electron. In our tests an imbalance of under 0.2 electron followed the gradient poorly.", "Where the asymmetry is near 1, Vzz's sign and axis say little.", "The remaining notes are on the crystal's structure and ground state.", "The crystal's relaxation began in space group R3 with 36 atoms in the primitive cell, and didn't keep that symmetry.", "The electrons with a U may settle in several states, and this is the lowest that a search found in this cell."]}, "run_times": {"this_property": ["r²SCAN+U single point with electric field gradients (36 atoms, 144 k-points, spin-polarised): 3.4 min on 16 vCPUs (AMD EPYC).", "r²SCAN+U single point (36 atoms, 144 k-points, spin-polarised): 4.2 min on 16 vCPUs (AMD EPYC).", "Together these used 2.0 vCPU-hours."]}}